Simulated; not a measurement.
{"material": "amorphous SiO₂/largely crystalline HfO₂ with an oxide layer of Mg", "family": "dipole layers between amorphous silica and largely crystalline hafnia", "design": {"dopant": "Mg", "codopant": null, "share": 50}, "added_cations_1e14_per_cm2": {"Mg": 7.26}, "method": "Learned potentials made this structure. NEP89 quenched the two films, and PET-MAD relaxed them, and then, with every mass set to 25 u, melted the middle of the stack at 5000 K, held it at 3200 K for 4.5 ps, cooled it to 1400 K in 9 ps and then to 100 K, and relaxed it. r²SCAN at 500 eV (PAW, Γ point, dipole correction) then relaxed it for up to 12 steps, towards 0.12 eV/Å. Atoms tagged 0 stayed where the potentials put them, and those tagged 2 moved as one body. A threshold shift is the vacuum step of a blank, which is the same stack with a layer of HfO₂, less this stack's.", "check_against_measurements": "This method missed its check: for six elements, differences between mean shifts were 0.32 V off, where 0.25 was allowed and predicting no change gives 0.44. That supports a large change's direction, and not its size. The other quantities are unchecked.", "limits": "There is no silicon channel, gate metal or fixed charge, and the layer was put at the interface by hand. The potentials have no explicit long-range electrostatics. PET-MAD's energies favour large dipoles more than r²SCAN's do, so it probably exaggerates differences between layers. The slab's free faces can set its gap.", "note": "This is one small glass. Its step scatters by about 0.8 V from glass to glass, so only the mean of many is a prediction. A state's shares are as the DFT code divides it among the atoms, and another division would give other shares.", "caution": "Some of these results are doubtful; see the notes after them.", "zero_of_the_shifts": "The blank only adds HfO₂ to HfO₂, which should shift nothing, yet its vacuum step lies 0.26 ± 0.05 V from that of the stack with no layer, for an unknown cause. So the zero of these shifts is unsure by about that much, and those from the blank were mostly more negative than the measured ones.", "threshold_shift_of_all_cells_V": {"mean": -0.404, "standard_error": 0.085, "cells": 128, "mean_from_the_stack_with_no_layer": -0.139}, "r2SCAN": {"vacuum_step_hafnia_less_silica_eV": -0.019, "slab_gap_eV": 3.667, "highest_filled_state_shares": {"O": 0.95, "Si": 0.0, "Hf": 0.04, "Mg": 0.01}, "lowest_empty_state_shares": {"O": 0.6, "Si": 0.22, "Hf": 0.01, "Mg": 0.18}, "threshold_shift_V": -0.755, "largest_force_left_eV_per_angstrom": 0.114, "dopants": {"Mg": {"effective_coordination_number": 3.88, "oxygen_bond_angstrom": 2.0, "share_of_its_oxygens_on_Si": 0.62, "share_of_its_oxygens_on_Hf": 0.46}}, "Si_O_Si_bridges": 40, "oxygens_on_one_Si": 16, "O_O_bonds": 0}, "structure_from_the_learned_potentials": {"cell_angstrom": [10.5, 10.5, 28.0], "elements": "O O O O O O Si O O O O Si O Si O O O O O O Si Si O O O Si O O Si Si O O Si O O O Si Si O O O Si O Si O Si O O O O O Si Si Si O O Si Si O Si O Si O Si O O O Si O O O Si O O O Hf O O O Hf Hf Hf O O O Hf Hf O O O O O O O O O O O Hf O O Hf O Hf O Hf O O Hf Hf O O Hf O O Hf Hf Hf O O O O O Hf Hf Hf O O O O O O Hf O O O Hf Hf O O Hf Hf O O Mg Mg O Mg O O O Mg Mg O Mg O Mg Mg O O", "tags": "1000110101101101010001000110101111010011010010111001100011011011001000101211222212112122121222211111122121122121211221122221211112122112111222121111111111111111", "positions_angstrom": [[0.347, 5.072, 12.262], [0.661, 9.747, 8.111], [6.392, 0.08, 5.847], [7.056, 6.276, 7.736], [5.557, 9.901, 10.61], [6.451, 5.183, 9.863], [3.548, 4.322, 8.358], [8.969, 0.462, 11.728], [1.014, 5.761, 5.488], [1.87, 9.284, 10.629], [0.937, 3.477, 15.67], [2.032, 4.522, 5.787], [5.237, 5.982, 16.699], [6.297, 8.814, 9.768], [0.21, 8.219, 5.993], [8.692, 2.01, 9.404], [8.786, 9.761, 6.836], [3.724, 5.398, 9.529], [6.623, 9.384, 8.261], [3.448, 2.837, 9.006], [7.683, 5.137, 8.667], [5.618, 5.807, 15.108], [4.848, 4.446, 7.389], [6.923, 8.059, 5.911], [3.56, 4.6, 5.136], [0.008, 5.824, 9.373], [4.794, 3.424, 11.88], [0.083, 6.417, 7.9], [1.503, 10.226, 9.43], [8.781, 2.547, 7.861], [5.304, 7.526, 9.423], [2.194, 3.252, 11.349], [3.841, 7.24, 12.88], [4.648, 6.819, 14.253], [0.452, 0.403, 5.733], [10.037, 2.773, 11.554], [10.4, 6.648, 6.29], [6.131, 1.59, 6.414], [0.561, 4.34, 9.692], [9.926, 7.497, 12.468], [1.228, 3.154, 5.338], [0.723, 3.833, 11.257], [7.602, 1.926, 6.973], [0.953, 1.858, 6.299], [0.741, 6.825, 10.382], [5.069, 4.354, 5.782], [8.863, 5.692, 9.714], [9.431, 4.052, 17.162], [3.416, 1.023, 12.246], [2.431, 1.623, 6.909], [10.278, 2.245, 7.354], [9.656, 1.472, 10.646], [3.386, 2.628, 12.269], [3.51, 1.493, 8.101], [5.62, 2.829, 5.462], [5.017, 1.381, 7.567], [9.96, 2.995, 15.963], [5.97, 3.756, 12.957], [8.871, 6.285, 5.803], [5.025, 6.128, 10.131], [0.532, 0.944, 9.974], [7.275, 6.494, 6.145], [6.616, 2.393, 13.502], [0.753, 6.673, 12.029], [2.263, 4.556, 7.399], [8.531, 4.134, 7.729], [7.593, 8.148, 10.619], [10.399, 9.663, 6.666], [6.222, 5.468, 5.39], [3.064, 0.186, 8.91], [2.247, 6.795, 12.682], [7.186, 9.444, 6.726], [9.218, 6.6, 17.385], [4.091, 10.208, 22.852], [4.138, 0.849, 15.367], [9.456, 8.144, 18.643], [9.327, 2.562, 20.851], [7.587, 7.768, 22.807], [7.593, 10.211, 22.855], [5.838, 3.809, 22.435], [5.915, 2.746, 18.655], [7.59, 1.151, 21.33], [2.5, 9.233, 16.854], [7.781, 1.254, 18.961], [4.088, 2.515, 22.802], [0.766, 10.348, 16.777], [4.093, 6.395, 21.329], [9.34, 0.031, 21.041], [3.811, 8.836, 12.846], [4.087, 4.958, 22.86], [0.681, 9.283, 18.657], [2.333, 2.555, 20.849], [0.593, 4.955, 22.864], [9.335, 7.809, 20.849], [5.842, 0.032, 21.037], [7.69, 3.884, 19.065], [9.857, 1.621, 16.864], [7.274, 5.871, 15.27], [2.474, 2.604, 18.806], [7.585, 8.988, 18.839], [2.232, 1.205, 17.353], [5.842, 9.06, 22.427], [5.836, 2.559, 20.847], [3.544, 5.191, 17.68], [7.588, 4.96, 22.864], [9.26, 2.564, 18.765], [5.346, 4.38, 14.357], [0.583, 2.513, 22.805], [9.337, 3.81, 22.439], [5.766, 7.982, 18.722], [5.842, 5.28, 21.045], [4.152, 1.326, 19.149], [7.59, 6.398, 21.335], [4.066, 6.63, 19.13], [4.049, 9.148, 18.934], [2.344, 9.057, 22.427], [0.594, 6.392, 21.332], [7.466, 10.357, 17.132], [3.582, 3.374, 16.73], [2.349, 7.804, 20.843], [7.582, 2.517, 22.807], [4.097, 7.766, 22.8], [9.341, 5.283, 21.052], [2.3, 8.007, 18.628], [4.09, 1.146, 21.327], [2.551, 2.281, 15.434], [0.558, 6.788, 19.257], [1.681, 4.315, 18.37], [0.567, 1.754, 19.276], [0.598, 7.763, 22.799], [5.842, 1.181, 17.324], [2.342, 5.277, 21.042], [9.341, 9.062, 22.432], [1.425, 0.491, 14.953], [7.09, 6.432, 18.986], [0.591, 10.204, 22.858], [7.598, 5.249, 17.448], [4.107, 0.018, 17.398], [4.292, 3.904, 19.085], [2.338, 0.029, 21.038], [0.589, 1.145, 21.332], [2.339, 3.809, 22.435], [2.166, 6.581, 17.188], [5.843, 7.808, 20.843], [8.339, 4.735, 14.072], [5.969, 2.002, 15.443], [9.061, 3.046, 14.635], [3.73, 9.922, 11.127], [3.017, 3.097, 13.753], [9.367, 9.468, 16.943], [6.532, 3.57, 16.867], [7.746, 6.259, 11.293], [0.44, 5.6, 17.627], [4.756, 6.449, 11.707], [8.252, 1.394, 13.671], [7.533, 0.57, 15.302], [3.182, 10.354, 13.916], [9.083, 9.014, 11.57], [7.18, 4.811, 12.511], [5.785, 9.148, 17.01]]}, "structure_after_r2SCAN": {"cell_angstrom": [10.5, 10.5, 28.0], "elements": "O O O O O O Si O O O O Si O Si O O O O O O Si Si O O O Si O O Si Si O O Si O O O Si Si O O O Si O Si O Si O O O O O Si Si Si O O Si Si O Si O Si O Si O O O Si O O O Si O O O Hf O O O Hf Hf Hf O O O Hf Hf O O O O O O O O O O O Hf O O Hf O Hf O Hf O O Hf Hf O O Hf O O Hf Hf Hf O O O O O Hf Hf Hf O O O O O O Hf O O O Hf Hf O O Hf Hf O O Mg Mg O Mg O O O Mg Mg O Mg O Mg Mg O O", "tags": "1000110101101101010001000110101111010011010010111001100011011011001000101211222212112122121222211111122121122121211221122221211112122112111222121111111111111111", "positions_angstrom": [[0.336, 5.096, 12.271], [0.661, 9.747, 8.111], [6.392, 0.08, 5.847], [7.056, 6.276, 7.736], [5.598, 9.936, 10.59], [6.438, 5.172, 9.817], [3.548, 4.322, 8.358], [9.037, 0.457, 11.659], [1.014, 5.761, 5.488], [1.847, 9.293, 10.614], [1.082, 3.427, 15.369], [2.032, 4.522, 5.787], [5.52, 5.996, 16.537], [6.326, 8.832, 9.772], [0.21, 8.219, 5.993], [8.707, 2.03, 9.405], [8.786, 9.761, 6.836], [3.715, 5.432, 9.495], [6.623, 9.384, 8.261], [3.448, 2.837, 9.006], [7.683, 5.137, 8.667], [5.829, 5.87, 14.92], [4.848, 4.446, 7.389], [6.923, 8.059, 5.911], [3.56, 4.6, 5.136], [0.006, 5.839, 9.38], [4.915, 3.454, 11.681], [0.083, 6.417, 7.9], [1.501, 10.239, 9.419], [8.781, 2.547, 7.861], [5.332, 7.541, 9.43], [2.249, 3.36, 11.322], [3.92, 7.246, 12.826], [4.805, 6.926, 14.175], [0.452, 0.403, 5.733], [10.096, 2.769, 11.549], [10.4, 6.648, 6.29], [6.131, 1.59, 6.414], [0.547, 4.354, 9.694], [10.043, 7.562, 12.524], [1.228, 3.154, 5.338], [0.753, 3.863, 11.258], [7.602, 1.926, 6.973], [0.953, 1.858, 6.299], [0.75, 6.825, 10.392], [5.069, 4.354, 5.782], [8.858, 5.723, 9.698], [9.609, 4.002, 16.902], [3.468, 1.071, 12.05], [2.431, 1.623, 6.909], [10.278, 2.245, 7.354], [9.71, 1.497, 10.608], [3.509, 2.674, 12.119], [3.51, 1.493, 8.101], [5.62, 2.829, 5.462], [5.017, 1.381, 7.567], [10.111, 2.95, 15.705], [6.079, 3.769, 12.797], [8.871, 6.285, 5.803], [5.036, 6.124, 10.094], [0.582, 1.004, 9.914], [7.275, 6.494, 6.145], [6.667, 2.384, 13.34], [0.816, 6.695, 12.044], [2.263, 4.556, 7.399], [8.531, 4.134, 7.729], [7.64, 8.184, 10.603], [10.399, 9.663, 6.666], [6.222, 5.468, 5.39], [3.064, 0.186, 8.91], [2.328, 6.754, 12.666], [7.186, 9.444, 6.726], [9.415, 6.542, 17.085], [4.282, 10.138, 22.576], [4.284, 0.793, 15.139], [9.627, 8.067, 18.373], [9.518, 2.492, 20.575], [7.778, 7.698, 22.531], [7.784, 10.141, 22.579], [6.029, 3.739, 22.159], [6.083, 2.696, 18.398], [7.781, 1.081, 21.054], [2.661, 9.184, 16.607], [7.982, 1.188, 18.681], [4.28, 2.446, 22.526], [0.924, 10.298, 16.55], [4.284, 6.326, 21.053], [9.531, -0.038, 20.765], [3.855, 8.829, 12.68], [4.279, 4.889, 22.584], [0.852, 9.214, 18.408], [2.524, 2.485, 20.574], [0.784, 4.885, 22.588], [9.526, 7.739, 20.573], [6.033, -0.037, 20.762], [7.872, 3.827, 18.807], [10.027, 1.574, 16.596], [7.48, 5.894, 14.993], [2.653, 2.551, 18.557], [7.752, 8.925, 18.568], [2.403, 1.154, 17.104], [6.034, 8.991, 22.151], [6.027, 2.489, 20.571], [3.753, 5.136, 17.428], [7.779, 4.89, 22.588], [9.44, 2.507, 18.503], [5.464, 4.498, 14.132], [0.774, 2.443, 22.529], [9.528, 3.74, 22.163], [5.949, 7.896, 18.443], [6.033, 5.21, 20.769], [4.322, 1.268, 18.877], [7.781, 6.329, 21.059], [4.242, 6.557, 18.874], [4.241, 9.07, 18.673], [2.535, 8.988, 22.151], [0.785, 6.323, 21.056], [7.64, 10.295, 16.897], [3.799, 3.315, 16.484], [2.54, 7.735, 20.567], [7.774, 2.447, 22.531], [4.288, 7.696, 22.524], [9.532, 5.213, 20.776], [2.481, 7.941, 18.363], [4.281, 1.077, 21.051], [2.714, 2.24, 15.238], [0.75, 6.716, 18.966], [1.889, 4.265, 18.076], [0.749, 1.681, 18.991], [0.79, 7.694, 22.523], [6.012, 1.121, 17.088], [2.533, 5.207, 20.766], [9.532, 8.992, 22.156], [1.563, 0.454, 14.715], [7.338, 6.384, 18.757], [0.782, 10.134, 22.582], [7.793, 5.195, 17.213], [4.283, -0.057, 17.151], [4.479, 3.855, 18.84], [2.529, -0.041, 20.762], [0.78, 1.075, 21.056], [2.53, 3.739, 22.159], [2.395, 6.525, 16.897], [6.034, 7.738, 20.567], [8.599, 4.777, 13.818], [6.105, 1.924, 15.24], [9.168, 3.034, 14.41], [3.751, 9.941, 11.0], [3.273, 3.129, 13.624], [9.537, 9.411, 16.694], [6.694, 3.538, 16.608], [7.69, 6.303, 11.231], [0.656, 5.553, 17.328], [4.822, 6.421, 11.675], [8.338, 1.412, 13.478], [7.681, 0.523, 15.068], [3.258, 10.342, 13.73], [9.147, 9.014, 11.597], [7.334, 4.759, 12.337], [5.957, 9.095, 16.747]]}, "notes_on_the_results": {"known_limit": "The melt's height was fixed by an assumed volume for each oxide, mostly near its crystal's, so the added thickness largely repeats that input, and says little about which volumes suit a glass. Also, the blank's own HfO₂ opens about two Si–O–Si bridges a cell, and leaves about four more oxygens on one Si, so a gain in bridges against the blank needn't mean that a layer makes any. "}, "run_times": ["melt and quench of 2 cells with the learned potential PET-MAD, 64 runs (160 atoms): 1,959 to 4,689 s each on 4 vCPUs (AMD EPYC, Intel Xeon).", "r²SCAN relaxation, 128 runs (160 atoms): 95 to 532 s each on 16 vCPUs (AMD EPYC, Intel Xeon).", "HSE06 single point, 4 runs (160 atoms): 400 to 609 s each on 16 vCPUs (AMD EPYC, Intel Xeon)."]}